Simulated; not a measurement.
{"formula": "Sm8CrTe13Cl", "space_group": "Cmc2_1", "property": "orbital make-up of the electronic states", "method": {"name": "r²SCAN+rVV10, with Löwdin's projections of the states", "program": "our DFT code", "known_error": "In our tests on 61 crystals, our DFT code and VASP agreed within 0.05 eV on a centre and 1 point on a share nine times in ten, but another choice of orbitals often changes a share by 10 to 60% of itself, and typically moves a centre by 0.1 eV, or by 0.3 for an early metal's d and 0.7 for a metal's p."}, "notes": ["Our DFT code projects the states on free atoms' orbitals, made orthogonal by Löwdin's method, and our own script averages over energy, so counts and shares are approximate.", "A shell's centre is the mean energy of the middle 80% of its filled states, over all its element's atoms, and its marks are the means around their 10% and 90% points. Its count includes its share of the bonds, so a formally empty shell has one too.", "Energies are from the Fermi level, and states are counted down to −17 eV. A shell may have gaps between its marks, so its centre is a mean and needn't be a level. Weight in a distant band can pull a mark far out, and the centre too.", "Densities of states are of both spins, and are converged to about 5%, except beside narrow peaks and in dips. Those at the Fermi level are averaged over about 0.1 eV, so beside a steep edge they take in its tail.", "The rest of the states lies in shells that aren't named, such as most elements' outer s, or in no orbital, as between the atoms. Most metals' empty p shells aren't projected on, so their neighbours' counts and shares take in part of that weight.", "The d shell of Sm is wide enough to take in part of the neighbours' states, so its weight in the filled states and at the Fermi level can be too high.", "These states are calculated without spin–orbit coupling, which would split Te 5p.", "The remaining notes are on the crystal's structure and ground state.", "Sm is calculated as trivalent, with its 4f electrons held in the core, so their moment and levels are left out. Its PAW file is pslibrary's, regenerated with an added f projector that was set by agreement with VASP.", "The ground state's values with spin–orbit coupling are our DFT code's without it, plus the changes that VASP finds in r²SCAN, since our DFT code can't add it with our PAW files that hold 4f electrons in the core.", "r²SCAN+rVV10 can give a metal moments that are too large, or that the real one lacks, and can choose the wrong order."], "caution": "The crystal's structure or ground state is in some doubt; see the notes after the results.", "values": {"filled_shells": {"Sm 5d": {"electrons_per_atom": 2.0, "centre_eV": null, "lower_mark_eV": null, "upper_mark_eV": -1.2}, "Cr 3d": {"electrons_per_atom": 4.8, "centre_eV": -2.17, "lower_mark_eV": -4.0, "upper_mark_eV": -1.2}, "Te 5s": {"electrons_per_atom": 1.7, "centre_eV": -11.03, "lower_mark_eV": -11.7, "upper_mark_eV": -9.9}, "Te 5p": {"electrons_per_atom": 4.5, "centre_eV": -2.62, "lower_mark_eV": -4.3, "upper_mark_eV": -1.0}, "Cl 3p": {"electrons_per_atom": 5.4, "centre_eV": -5.36, "lower_mark_eV": -5.8, "upper_mark_eV": -3.1}}, "states_at_the_fermi_level_per_eV_per_atom": 0.049, "mean_states_per_eV_per_atom_in_ranges_from_the_fermi_level": {"−1.5 to 0 eV": 0.46, "−0.3 to 0 eV": 0.13, "0 to 0.3 eV": 0.031, "0 to 1.5 eV": 0.2}, "shares_at_the_fermi_level_percent": {"Te 5p": 74, "Sm 5d": 20, "Te 5s": 1, "Cr 3d": 1, "the rest": 4}, "states_at_the_fermi_level_per_eV_per_atom_of_its_element": {"Sm 5d": 0.028, "Cr 3d": 0.009, "Te 5s": 0.001, "Te 5p": 0.065, "Cl 3p": 0.003}}, "structure": {"cell": {"a": 4.235, "b": 26.707, "c": 23.944}, "sites": [["Sm", "4a", 0, 0.0179, 0], ["Sm", "4a", 0, 0.0524, 0.3333], ["Sm", "4a", 0, 0.1072, 0.1617], ["Sm", "4a", 0, 0.1482, 0.4949], ["Sm", "4a", 0, 0.2746, 0.1826], ["Sm", "4a", 0, 0.3072, 0.5097], ["Sm", "4a", 0, 0.3676, 0.3426], ["Sm", "4a", 0, 0.4403, 0.1745], ["Cr", "4a", 0, 0.2913, 0.8366], ["Te", "4a", 0, 0.0626, 0.7769], ["Te", "4a", 0, 0.1306, 0.9408], ["Te", "4a", 0, 0.1441, 0.6363], ["Te", "4a", 0, 0.1732, 0.2734], ["Te", "4a", 0, 0.203, 0.7798], ["Te", "4a", 0, 0.2438, 0.4003], ["Te", "4a", 0, 0.2743, 0.0427], ["Te", "4a", 0, 0.3047, 0.6425], ["Te", "4a", 0, 0.3769, 0.8968], ["Te", "4a", 0, 0.4146, 0.5629], ["Te", "4a", 0, 0.4338, 0.037], ["Te", "4a", 0, 0.4498, 0.7359], ["Te", "4a", 0, 0.4819, 0.3989], ["Cl", "4a", 0, 0.0007, 0.6304]], "relaxed_in": "r²SCAN+rVV10", "starting_structure": "a measured one from the Crystallography Open Database"}, "ground_state": {"method": "r²SCAN+rVV10", "program": "our DFT code", "energy_above_hull_meV_per_atom": 0, "magnetic_order_without_4f_moments": "ferromagnetic", "kind_of_order_is_decided_in_this_method": false}, "notes_on_the_results": {"notes": ["Part of Sm 5d lies far down, among the s bands, which pull its lower mark down to −9.1 eV, and can pull its centre too, which comes out at −3.11 eV, so neither is given as a value.", "Within 1.5 eV of the Fermi level the density of states, per eV and atom and averaged over about 0.1 eV, is highest (0.89) at the lower end of that range. Within 1.5 eV of the Fermi level it is lowest (0.029) at +0.15 eV.", "The remaining notes are on the crystal's structure and ground state.", "The magnetic order is undecided, since the lowest states are too close to rank with confidence.", "The ground state's bands, in r²SCAN+rVV10, touch or overlap only slightly, and that functional can close a real gap."]}, "run_times": {"this_property": ["Our DFT code, r²SCAN+rVV10 single point with density of states (46 atoms, 243 k-points, 768-point k-mesh for the density of states, spin-polarised): 64 min on 32 vCPUs (AMD EPYC)."]}}